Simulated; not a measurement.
{"formula": "UO2", "space_group": "Fm-3m", "property": "a calculation that gave no result", "of": "the elastic constants, and the bulk, shear and Young's moduli, in HSE06", "method": {"name": "small strains in HSE06, starting from the crystal as relaxed in HSE06", "program": "dft", "in_general": "The crystal is relaxed in HSE06, with D3 dispersion if its ground state is in HSE06+D3 or has layers, chains or molecules, and strained slightly along each independent direction, in its magnetic order. Each cell's atoms are relaxed on a coarse k-mesh, and r²SCAN's change of stress on a fine one corrects for that, except in magnetic, correlated or nearly gapless insulators. The moduli are Hill's means at 0 K. The DFT code relaxes the crystal and each strained cell's atoms, and gives the stresses. Our own scripts combine them and fit the constants."}, "notes": ["Its times may leave out other runs that it had begun."], "structure": {"cell": {"a": 5.458}, "sites": [["U", "4a", 0, 0, 0], ["O", "8c", 0.25, 0.25, 0.25]], "relaxed_in": "HSE06", "starting_structure": "a measured one from the Crystallography Open Database"}, "notes_on_the_results": {"notes": ["The electrons did not reach self-consistency."]}, "run_times": {"this_calculation": ["HSE06 relaxation in a fixed cell for the elastic constants, 8 runs (6 atoms, 108 k-points, spin-polarised): from 2.7 min (1 step) to 12 min (7 steps) on 16 vCPUs, summing to 45 min.", "HSE06 relaxation in a fixed cell for the elastic constants, with its SCF unconverged, 2 runs (6 atoms, 108 k-points, spin-polarised): 21 to 37 s each on 16 vCPUs (AMD EPYC).", "Together these used 12 vCPU-hours."]}}